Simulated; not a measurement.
{"formula": "Ba4CeS6", "space_group": "R-3c", "property": "spin–orbit splittings at the band edges", "method": {"name": "r²SCAN with spin–orbit coupling", "program": "dft", "known_error": "In our tests on 11 semiconductors with no atom heavier than tellurium, r²SCAN's split-off energies were typically 5% under the measured ones (in Carrier and Wei, arXiv:cond-mat/0403409), while its gaps are usually too narrow, and its spin splittings have had only one test against measurement (Sakano et al., arXiv:1205.3005)."}, "notes": ["The bands, and so the gap, were made self-consistent with spin–orbit coupling, with no atom moved.", "The crystal has an inversion, which with time reversal keeps every level twofold, so no band's spins are split.", "Coordinates of k are in the reciprocal axes of the conventional cell.", "The remaining notes are on the crystal's structure and ground state.", "r²SCAN leaves the 4f electron of trivalent Ce at the Fermi level, which can make an insulator a metal. A partly filled 4f shell has several states in r²SCAN, and a calculation can end in one that is up to 0.1 eV per atom above the lowest.", "The gap in r²SCAN+rVV10 is typically 20 to 30% too narrow, by our tests."], "caution": "The crystal's structure or ground state is in some doubt; see the notes after the results.", "structure": {"cell": {"a": 12.212, "c": 15.17}, "sites": [["Ba", "6a", 0, 0, 0.25], ["Ba", "18e", 0.3726, 0, 0.25], ["Ce", "6b", 0, 0, 0], ["S", "36f", 0.0276, 0.1934, 0.3953]], "relaxed_in": "r²SCAN+rVV10", "starting_structure": "a guess, made by putting other elements into another crystal's structure, and relaxing or resizing it with learned potentials"}, "values": {"r²SCAN_gap_without_the_coupling_eV": 1.47, "r²SCAN_gap_with_the_coupling_eV": 1.41, "valence_top_at": "near k = (0, 0, 1.25)", "conduction_bottom_at": "zone-boundary point k = (0, 0.5, 1)", "valence_spin_splitting_meV": 0, "valence_spin_splitting_coefficient_α_eV_Å": 0, "conduction_spin_splitting_meV": 0, "conduction_spin_splitting_coefficient_α_eV_Å": 0}, "ground_state": {"method": "r²SCAN+rVV10", "program": "dft", "energy_above_hull_meV_per_atom": 0, "magnetic_order": "none"}, "notes_on_the_results": {"notes": ["Without the coupling, neither edge is a threefold level that lies clear of the other bands, so no split-off energy is given.", "The remaining notes are on the crystal's structure and ground state.", "Its Ce comes out tetravalent, with no moment, which is doubtful in a compound without N, O, F or Cl: in our tests Ce was trivalent in all 30 such compounds that had a gap and a measured structure, though most of their formulas ask for that. So the real crystal, if it exists, may have moments on Ce, and then a narrower gap or none, whatever the method's usual error."]}, "run_times": {"this_property": ["r²SCAN single point, 2 runs (22 atoms): 17 s (3×3×3 k-mesh) and 28 s (54 k-points) on 4 vCPUs (Intel Xeon).", "r²SCAN single point with band energies, 3 runs (22 atoms, 3×3×3 k-mesh): from 8 s (bands at 28 k-points) to 26 s (bands at 35 k-points) on 16 vCPUs, summing to 46 s.", "r²SCAN+SOC single point with band energies (22 atoms, 3×3×3 k-mesh, with a search for the band edges over many further k-points): 31 s on 16 vCPUs (Intel Xeon).", "Together these used 24 vCPU-minutes."]}}